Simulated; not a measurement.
{"formula": "MnIn2F6", "space_group": "P-1", "property": "lattice thermal conductivity", "of": {"temperature_K": 300}, "method": {"name": "the phonons' Boltzmann equation with three-phonon, four-phonon and isotope scattering but none by spins, and wave-like tunnelling between branches, on forces from r²SCAN+U", "program": "The DFT code, phono3py 4.13 and FourPhonon 1.3, with our own scripts for the force constants", "known_error": "In our test of r²SCAN near 300 K on 7 crystals with such strongly damped phonons, it was typically a factor of 1.4 from the measured value, and mostly too low. None of those was a metal or a magnet, or held hydrogen."}, "notes": ["The crystal is taken as perfectly ordered, and any mixing of its elements on one kind of site, as in a solid solution, would usually lower the conductivity, and greatly if their masses differ widely.", "The conductivity is a mean over directions, for the perfect lattice as it is at 0 K, whether or not that survives to this temperature.", "The force constants were fitted to the forces in 78 randomly displaced supercells, with Born charges found by perturbation theory with PBEsol+U, on the crystal as relaxed in that, with a U of 3.9 eV on Mn.", "The forces are those of the antiferromagnetic state that was calculated, at 0 K. Heat that the spins carry is left out, and so is their scattering of phonons. That scattering would lower the lattice's part, above all where the spins are disordered. In our test at 300 K, MnF₂, MnO and MnTe, and NiO and Fe₂O₃ with a U, came out at 0.7 to 1.4 times their measured conductivities, but Cr₂O₃ at 3.4 times.", "The strongest bonds set the cubic forces' share, which says little of a loosely held atom.", "The carriers' medians are weighted by the heat that each mode carries, and that of the free path needn't be the product of the other two. These medians follow whichever modes still carry the heat, so more scattering can raise them.", "Branches are counted from the lowest at each wavevector.", "The phonons' mesh has 1,089 wavevectors, and a listed mode's share of the heat is that of all its equivalent wavevectors together. The modes nearest Γ also stand for the longer waves that the mesh misses, so their shares, and those of the lowest frequencies, depend on the mesh.", "Tunnelling between branches is in the conductivity, and is left out of the shares of the heat and of the medians.", "The heat capacity and the diffusivity too are the vibrations' alone.", "Wavevectors q are in the reciprocal axes of the conventional cell.", "The remaining notes are on the crystal's structure and ground state.", "In our tests on five chlorides and bromides, the gap in r²SCAN with a U was up to 1.5 eV too narrow. We have tested no fluoride, whose gap may be several eV too narrow.", "r²SCAN+U can choose the wrong magnetic order, or give one to a crystal that really has none."], "caution": "Some of these results are doubtful; see the notes after them.", "values": {"conductivity_W_per_m_K": 1.8, "conductivity_by_axis_W_per_m_K": {"a": 1.5, "b": 1.9, "c": 2.0}, "principal_conductivities_W_per_m_K": [1.3, 1.9, 2.1], "isotopically_pure_conductivity_W_per_m_K": 1.8, "conductivity_in_100_nm_grains_W_per_m_K": 1.6, "conductivity_by_axis_within_one_100_nm_grain_W_per_m_K": {"a": 1.4, "b": 1.6, "c": 1.7}, "frequency_below_which_heat_is_carried_in_100_nm_grains_cm-1": {"50%": 55, "90%": 248}, "percent_of_heat_by_the_lowest_three_branches_in_100_nm_grains": 64, "lattice_thermal_diffusivity_mm2_per_s": 0.67, "isochoric_heat_capacity_MJ_per_m3_K": 2.67, "heat_carriers": {"median_free_path_nm": 7.6, "median_speed_km_per_s": 2.2, "median_lifetime_ps": 3.2, "percent_of_heat_capacity_that_carries_half_the_heat": 1.1}, "frequency_below_which_heat_is_carried_cm-1": {"50%": 48, "90%": 218}, "percent_of_heat_by_frequency_cm-1": {"0 to 50": 52, "50 to 100": 24, "100 to 150": 10, "150 to 200": 3, "200 to 250": 3, "250 to 300": 2, "300 to 350": 2, "over 350": 5}, "percent_of_heat_by_branch": {"1": 24, "2": 22, "3": 24, "4": 4, "5": 4, "6": 3, "7 to 27": 19}, "modes_that_carry_the_most_heat": [{"branch": 3, "at": "q = (0, 1/11, 0)", "equivalent_wavevectors": 2, "frequency_cm-1": 30, "speed_km_per_s": 4.4, "lifetime_ps": 16, "percent_of_heat": 2.6}, {"branch": 3, "at": "q = (0, 0, 1/9)", "equivalent_wavevectors": 2, "frequency_cm-1": 34, "speed_km_per_s": 4.7, "lifetime_ps": 13, "percent_of_heat": 2.4}, {"branch": 3, "at": "q = (1/11, 0, 0)", "equivalent_wavevectors": 2, "frequency_cm-1": 21, "speed_km_per_s": 3.6, "lifetime_ps": 21, "percent_of_heat": 2.2}, {"branch": 3, "at": "q = (1/11, 0, −1/9)", "equivalent_wavevectors": 2, "frequency_cm-1": 38, "speed_km_per_s": 4.5, "lifetime_ps": 12, "percent_of_heat": 2.0}, {"branch": 1, "at": "q = (1/11, 0, 0)", "equivalent_wavevectors": 2, "frequency_cm-1": 15, "speed_km_per_s": 3.0, "lifetime_ps": 24, "percent_of_heat": 1.7}, {"branch": 2, "at": "q = (0, 0, 1/9)", "equivalent_wavevectors": 2, "frequency_cm-1": 19, "speed_km_per_s": 2.6, "lifetime_ps": 30, "percent_of_heat": 1.7}, {"branch": 3, "at": "q = (0, 1/11, −1/9)", "equivalent_wavevectors": 2, "frequency_cm-1": 33, "speed_km_per_s": 3.9, "lifetime_ps": 12, "percent_of_heat": 1.5}, {"branch": 1, "at": "q = (0, 1/11, −1/9)", "equivalent_wavevectors": 2, "frequency_cm-1": 19, "speed_km_per_s": 2.6, "lifetime_ps": 23, "percent_of_heat": 1.4}], "heat_capacity_weighted_anharmonic_linewidth_percent_of_frequency": 7.6, "cubic_forces_at_classical_thermal_displacements_percent_of_harmonic": 22, "four_phonon_percent_of_heat_carrying_phonons_scattering": 12, "tunnelling_percent_of_conductivity": 25}, "structure": {"cell": {"a": 4.847, "b": 4.965, "c": 5.698, "alpha": 111.42, "beta": 101.65, "gamma": 89.95}, "sites": [["Mn", "1a", 0, 0, 0], ["In", "2i", 0.4217, 0.3777, 0.6549], ["F", "2i", 0.0629, 0.5995, 0.7636], ["F", "2i", 0.241, 0.9535, 0.3482], ["F", "2i", 0.3626, 0.24, 0.952]], "relaxed_in": "r²SCAN+U (U = 1.7 eV on Mn)", "starting_structure": "a calculated one from the Alexandria database"}, "ground_state": {"method": "r²SCAN+U", "program": "dft", "energy_above_hull_meV_per_atom": 4, "magnetic_order": "antiferromagnetic"}, "notes_on_the_results": {"notes": ["The direction of the lowest principal value lies 23° from the normal to b and c.", "The conductivity would be 10% higher without four-phonon scattering, and unchanged in the relaxation-time approximation.", "Our own correction for the longest sound waves, which phono3py's mesh samples poorly, gives 10% of the conductivity.", "The grains' walls are taken to scatter every phonon. The conductivity in grains includes 0.45 W/(m K) of tunnelling, which was calculated again with the walls' scattering added to the modes' widths. The values by axis within one grain include tunnelling.", "Tunnelling isn't calculated again for the mean values without four-phonon scattering and with one isotope of each element, but is held at 0.45 W/(m K).", "By the fitted force constants, the lowest optical mode at Γ is 77 cm⁻¹, with 91% of its kinetic energy on In; and the lowest mode of the waves that double the cell, at q = (0, 0, 1/2), is 36 cm⁻¹, with 67% of its kinetic energy on In, 19% on F and 13% on Mn. Under 40 cm⁻¹ the fit can be off by tens of cm⁻¹, and can hide a weak instability. A mode can be low because its atoms are heavy, so these shares needn't show which atom is held most loosely.", "At 300 K its phonons are strongly damped. Heat then also shifts their frequencies, which is left out, and can change the value by a third or more.", "A separate calculation of its harmonic spectrum, by frozen waves, found no imaginary mode at its own wavevectors."]}, "run_times": {"this_property": ["Drawing of randomly displaced supercells: 3 s on 4 vCPUs (AMD EPYC).", "r²SCAN+U single point, 82 runs (spin-polarised): from 9 s (54 atoms, 6 k-points) to 37 s (90 atoms, 6 k-points) on 16 vCPUs (AMD EPYC), summing to 27 min.", "PBEsol+U single point (18 atoms, 40 k-points, spin-polarised): 13 s on 4 vCPUs (AMD EPYC).", "PBEsol+U single point (18 atoms, 168 k-points, spin-polarised): 16 s on 16 vCPUs (AMD EPYC).", "PBEsol+U relaxation (18 atoms, 40 k-points, spin-polarised, 6 steps): 11 s on 16 vCPUs (AMD EPYC).", "PBEsol+U single point with band energies, 2 runs (18 atoms, 168 k-points, spin-polarised): 20 s (bands at 29 k-points) and 30 s (bands at 155 k-points) on 16 vCPUs (AMD EPYC).", "PBEsol+U DFPT permittivity and Born charges with their ground state (18 atoms, 72 k-points, further k-points of its own for the field's response, spin-polarised): 55 s on 16 vCPUs (AMD EPYC).", "phono3py and FourPhonon, phonon Boltzmann transport with three-phonon scattering and randomly sampled four-phonon processes, after a fit of force constants to given forces (9 atoms, 1,089 three-phonon q-points): 9.1 min on 16 vCPUs (AMD EPYC).", "Together these used 10 vCPU-hours."]}}